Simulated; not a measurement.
{"material": "amorphous SiO₂/largely crystalline HfO₂ with an oxide layer of 50% Ga and 50% Y", "family": "dipole layers between amorphous silica and largely crystalline hafnia", "design": {"dopant": "Ga", "codopant": "Y", "share": 50}, "added_cations_1e14_per_cm2": {"Ga": 3.63, "Y": 3.63}, "method": "Learned potentials made this structure. NEP89 quenched the two films, and PET-MAD relaxed them, and then, with every mass set to 25 u, melted the middle of the stack at 5000 K, held it at 3200 K for 4.5 ps, cooled it to 1400 K in 9 ps and then to 100 K, and relaxed it. r²SCAN at 500 eV (PAW, Γ point, dipole correction) then relaxed it for up to 12 steps, towards 0.12 eV/Å. Atoms tagged 0 stayed where the potentials put them, and those tagged 2 moved as one body. The undoped stacks' and crystalline oxides' values were calculated beforehand in the DFT code, with the same PAW files. A threshold shift is the vacuum step of a blank, which is the same stack with a layer of HfO₂, less this stack's.", "check_against_measurements": "This method missed its check: for six elements, differences between mean shifts were 0.32 V off, where 0.25 was allowed and predicting no change gives 0.44. That supports a large change's direction, and not its size. The other quantities are unchecked. No measured shift was compared for Ga. Measured with Y alone, in other stacks: −0.14 V for 0.1 nm of its oxide, and −0.22 V for 0.7 nm (Zheng et al., IEEE Transactions on Electron Devices, 2022).", "limits": "There is no silicon channel, gate metal or fixed charge, and the layer was put at the interface by hand. The potentials have no explicit long-range electrostatics. PET-MAD's energies favour large dipoles more than r²SCAN's do, so it probably exaggerates differences between layers. The slab's free faces can set its gap. The melt's height is fixed by an assumed volume for each oxide, which the added thickness mostly repeats.", "note": "This is one small glass. Its step scatters from glass to glass by 0.6 to 1.2 V, depending on the layer, so only the mean of many is a prediction. A state's shares are as the DFT code divides it among the atoms, and another division would give other shares.", "zero_of_the_shifts": "The blank only adds HfO₂ to HfO₂, which should shift nothing, yet its vacuum step lies 0.26 ± 0.05 V from that of the stack with no layer, for an unknown cause. So the zero of these shifts is unsure by about that much, and those from the blank were mostly more negative than the measured ones. This layer's mean shift is negative from the blank and positive from the stack with no layer, so the calculation doesn't show which way it moves a threshold.", "threshold_shift_of_all_cells_V": {"mean": -0.249, "standard_error": 0.071, "cells": 126, "mean_from_the_stack_with_no_layer": 0.009}, "r2SCAN": {"vacuum_step_hafnia_less_silica_eV": 0.264, "slab_gap_eV": 3.566, "highest_filled_state_shares": {"O": 0.95, "Si": 0.0, "Hf": 0.05, "Y": 0.0, "Ga": 0.0}, "lowest_empty_state_shares": {"O": 0.66, "Si": 0.23, "Hf": 0.01, "Y": 0.02, "Ga": 0.08}, "threshold_shift_V": -1.757, "largest_force_left_eV_per_angstrom": 0.1, "dopants": {"Ga": {"effective_coordination_number": 3.95, "oxygen_bond_angstrom": 1.847, "share_of_its_oxygens_on_Si": 0.62, "share_of_its_oxygens_on_Hf": 0.31}, "Y": {"effective_coordination_number": 4.99, "oxygen_bond_angstrom": 2.28, "share_of_its_oxygens_on_Si": 0.5, "share_of_its_oxygens_on_Hf": 0.6}}, "Si_O_Si_bridges": 40, "oxygens_on_one_Si": 15, "O_O_bonds": 0}, "HSE06_on_that_structure": {"vacuum_step_hafnia_less_silica_eV": 0.176, "slab_gap_eV": 4.581}, "structure_from_the_learned_potentials": {"cell_angstrom": [10.5, 10.5, 29.0], "elements": "O Si Si O O Si Si O O Si O O Si O O O O O Si O O O O O O O O O Si O O Si O O O Si Si O O O Si O O O Si O O Si O O Si Si Si O Si O O O O Si O O Si Si Si O Si Si O O O O Hf Hf O Hf Hf O O O Hf Hf O O O O O O O O O O Hf O O O Hf Hf Hf O O O O O O Hf O Hf O O O O O O O O O Hf Hf Hf O O O Hf O O O Hf O O Hf Hf Hf O O Hf O O Hf O O Hf O Hf O O O O Y O O O Ga O Ga O Ga Y Ga Y Y O O O", "tags": "10001011111010010011000010101010111011110000100001011100011010100010011012111211221212221212222112122111222112121122222121111112121121222211112211111111111111111111", "positions_angstrom": [[10.24, 0.25, 10.165], [2.773, 7.508, 6.199], [5.548, 6.995, 7.003], [3.584, 1.217, 7.944], [2.334, 0.939, 10.049], [3.217, 6.475, 8.709], [0.186, 4.28, 10.291], [2.826, 3.624, 16.299], [4.515, 10.148, 10.123], [4.139, 9.753, 11.699], [8.266, 2.519, 9.279], [2.497, 7.604, 7.798], [2.061, 2.254, 15.914], [8.548, 8.969, 6.041], [0.393, 4.509, 6.778], [2.642, 9.111, 11.705], [6.854, 7.806, 7.515], [10.115, 5.268, 9.141], [3.868, 1.007, 9.494], [5.121, 8.61, 12.323], [9.142, 8.653, 8.611], [6.147, 5.694, 6.242], [2.276, 0.732, 5.812], [8.913, 0.657, 7.578], [0.91, 7.164, 12.191], [10.33, 0.14, 5.434], [1.057, 1.873, 12.038], [8.212, 4.478, 7.485], [0.928, 1.52, 10.481], [4.796, 1.503, 5.662], [0.46, 2.792, 9.613], [2.027, 4.667, 6.731], [2.824, 6.852, 10.282], [8.877, 9.637, 12.249], [4.728, 2.27, 9.999], [0.05, 9.358, 9.032], [5.339, 3.76, 9.732], [4.075, 0.635, 12.517], [5.896, 6.34, 13.947], [4.546, 8.422, 14.889], [6.69, 4.342, 6.942], [7.545, 0.778, 5.318], [4.416, 7.71, 6.047], [2.776, 3.269, 6.322], [8.682, 0.237, 11.163], [5.593, 3.934, 8.084], [2.401, 5.958, 5.764], [9.656, 5.201, 7.593], [9.346, 6.672, 6.982], [8.417, 1.748, 11.744], [8.824, 0.057, 6.046], [0.639, 6.844, 13.785], [1.822, 7.878, 11.114], [0.828, 8.386, 9.963], [1.202, 10.078, 6.139], [2.55, 5.073, 8.22], [4.798, 6.534, 8.363], [1.377, 7.956, 14.666], [4.336, 4.872, 10.248], [6.364, 1.635, 6.075], [6.679, 3.805, 10.727], [6.475, 1.238, 7.657], [8.111, 3.081, 10.796], [3.366, 1.736, 6.428], [7.773, 1.135, 8.64], [0.888, 9.844, 7.73], [4.827, 7.49, 13.517], [8.456, 7.984, 7.307], [6.737, 3.186, 5.83], [7.371, 4.121, 17.577], [7.649, 0.095, 9.904], [1.851, 8.677, 5.546], [4.646, 8.491, 19.579], [4.48, 2.138, 23.256], [3.569, 3.718, 12.747], [7.968, 8.969, 19.527], [10.29, 6.04, 18.667], [2.729, 0.989, 23.68], [10.119, 2.093, 18.398], [8.986, 4.118, 14.994], [2.727, 10.055, 22.153], [6.232, 10.053, 22.151], [4.246, 6.705, 18.778], [4.48, 3.39, 21.675], [6.482, 6.998, 16.754], [6.232, 8.681, 23.621], [9.73, 8.68, 23.633], [7.991, 8.642, 21.67], [2.786, 9.431, 19.945], [2.728, 6.242, 23.682], [4.416, 9.263, 17.65], [4.48, 0.666, 21.866], [9.727, 4.8, 22.157], [7.979, 5.918, 21.862], [6.231, 0.988, 23.68], [2.653, 2.077, 19.399], [9.615, 0.354, 16.988], [4.479, 7.388, 23.253], [4.338, 3.223, 19.614], [0.972, 8.642, 21.67], [7.982, 3.392, 21.673], [8.046, 9.64, 17.582], [2.704, 0.893, 16.54], [7.428, 8.581, 14.734], [0.979, 0.669, 21.864], [2.726, 4.801, 22.16], [4.478, 5.915, 21.867], [0.943, 3.076, 19.547], [9.237, 5.761, 17.072], [6.231, 3.43, 23.628], [1.531, 7.118, 18.36], [7.982, 0.669, 21.861], [4.63, 4.368, 17.895], [9.739, 10.078, 20.015], [0.978, 3.391, 21.677], [2.725, 8.681, 23.621], [6.23, 6.24, 23.68], [7.982, 2.136, 23.255], [6.23, 4.802, 22.157], [6.366, 2.544, 16.686], [4.481, 8.64, 21.67], [5.224, 1.86, 18.352], [3.19, 6.329, 16.17], [6.166, 8.96, 16.135], [6.628, 7.428, 19.431], [5.749, 0.524, 16.169], [9.949, 4.638, 20.01], [7.981, 7.388, 23.253], [0.727, 9.687, 17.616], [9.725, 3.428, 23.631], [9.374, 3.614, 16.93], [0.861, 8.934, 19.446], [0.976, 7.389, 23.254], [2.719, 4.583, 19.921], [9.726, 6.236, 23.682], [9.73, 10.05, 22.155], [9.729, 0.985, 23.682], [0.977, 5.917, 21.866], [2.842, 5.362, 17.824], [5.988, 4.57, 20.066], [6.176, 9.868, 20.015], [6.136, 5.714, 18.418], [2.729, 3.431, 23.632], [0.979, 2.135, 23.259], [8.258, 1.893, 16.523], [0.405, 2.4, 15.977], [1.415, 4.679, 11.19], [0.98, 5.287, 14.047], [4.041, 4.795, 14.696], [3.594, 6.485, 12.991], [2.082, 2.154, 14.299], [9.762, 10.256, 15.147], [4.287, 0.606, 17.393], [5.742, 3.627, 15.242], [3.176, 5.159, 11.636], [0.925, 4.404, 17.912], [2.939, 2.0, 12.723], [2.51, 8.414, 16.312], [9.048, 9.044, 14.02], [0.127, 3.366, 13.788], [7.795, 6.122, 15.158], [9.352, 4.036, 11.283], [9.521, 7.193, 13.996], [9.616, 7.675, 19.488]]}, "structure_after_r2SCAN": {"cell_angstrom": [10.5, 10.5, 29.0], "elements": "O Si Si O O Si Si O O Si O O Si O O O O O Si O O O O O O O O O Si O O Si O O O Si Si O O O Si O O O Si O O Si O O Si Si Si O Si O O O O Si O O Si Si Si O Si Si O O O O Hf Hf O Hf Hf O O O Hf Hf O O O O O O O O O O Hf O O O Hf Hf Hf O O O O O O Hf O Hf O O O O O O O O O Hf Hf Hf O O O Hf O O O Hf O O Hf Hf Hf O O Hf O O Hf O O Hf O Hf O O O O Y O O O Ga O Ga O Ga Y Ga Y Y O O O", "tags": "10001011111010010011000010101010111011110000100001011100011010100010011012111211221212221212222112122111222112121122222121111112121121222211112211111111111111111111", "positions_angstrom": [[10.2, 0.223, 10.134], [2.773, 7.508, 6.199], [5.548, 6.995, 7.003], [3.584, 1.217, 7.944], [2.282, 0.935, 10.004], [3.217, 6.475, 8.709], [0.158, 4.246, 10.266], [2.519, 3.534, 16.21], [4.43, 10.099, 10.11], [4.042, 9.683, 11.682], [8.251, 2.519, 9.271], [2.497, 7.604, 7.798], [1.801, 2.138, 15.843], [8.548, 8.969, 6.041], [0.393, 4.509, 6.778], [2.536, 9.06, 11.713], [6.854, 7.806, 7.515], [10.115, 5.268, 9.141], [3.832, 0.982, 9.499], [5.005, 8.506, 12.258], [9.142, 8.653, 8.611], [6.147, 5.694, 6.242], [2.276, 0.732, 5.812], [8.913, 0.657, 7.578], [0.741, 7.096, 12.088], [10.33, 0.14, 5.434], [0.953, 1.837, 11.978], [8.212, 4.478, 7.485], [0.871, 1.502, 10.429], [4.796, 1.503, 5.662], [0.402, 2.769, 9.554], [2.027, 4.667, 6.731], [2.797, 6.83, 10.264], [8.782, 9.568, 12.199], [4.717, 2.235, 9.991], [0.05, 9.358, 9.032], [5.318, 3.729, 9.73], [3.983, 0.567, 12.494], [5.688, 6.205, 13.837], [4.33, 8.299, 14.793], [6.69, 4.342, 6.942], [7.545, 0.778, 5.318], [4.416, 7.71, 6.047], [2.776, 3.269, 6.322], [8.623, 0.196, 11.15], [5.593, 3.934, 8.084], [2.401, 5.958, 5.764], [9.656, 5.201, 7.593], [9.346, 6.672, 6.982], [8.397, 1.716, 11.725], [8.824, 0.057, 6.046], [0.422, 6.743, 13.67], [1.755, 7.808, 11.104], [0.837, 8.358, 9.907], [1.202, 10.078, 6.139], [2.55, 5.073, 8.22], [4.798, 6.534, 8.363], [1.113, 7.868, 14.564], [4.314, 4.842, 10.23], [6.364, 1.635, 6.075], [6.654, 3.777, 10.727], [6.475, 1.238, 7.657], [8.082, 3.056, 10.794], [3.366, 1.736, 6.428], [7.773, 1.135, 8.64], [0.888, 9.844, 7.73], [4.654, 7.39, 13.445], [8.456, 7.984, 7.307], [6.737, 3.186, 5.83], [7.079, 3.953, 17.457], [7.607, 0.09, 9.879], [1.851, 8.677, 5.546], [4.323, 8.326, 19.461], [4.14, 1.956, 23.121], [3.482, 3.628, 12.702], [7.637, 8.794, 19.419], [9.959, 5.875, 18.554], [2.389, 0.807, 23.545], [9.832, 1.915, 18.258], [8.758, 3.982, 14.87], [2.386, 9.873, 22.018], [5.892, 9.872, 22.016], [3.929, 6.547, 18.656], [4.139, 3.208, 21.539], [6.194, 6.823, 16.616], [5.892, 8.499, 23.486], [9.39, 8.498, 23.497], [7.65, 8.46, 21.535], [2.457, 9.253, 19.805], [2.387, 6.06, 23.546], [4.133, 9.109, 17.529], [4.14, 0.484, 21.73], [9.387, 4.618, 22.022], [7.639, 5.736, 21.726], [5.89, 0.807, 23.544], [2.342, 1.926, 19.26], [9.314, 0.19, 16.942], [4.139, 7.206, 23.118], [4.024, 3.076, 19.482], [0.631, 8.46, 21.535], [7.642, 3.21, 21.538], [7.71, 9.461, 17.448], [2.438, 0.78, 16.465], [7.211, 8.438, 14.652], [0.638, 0.487, 21.729], [2.386, 4.619, 22.024], [4.138, 5.734, 21.732], [0.642, 2.92, 19.426], [8.917, 5.619, 16.954], [5.891, 3.248, 23.492], [1.202, 6.955, 18.256], [7.641, 0.487, 21.726], [4.313, 4.227, 17.762], [9.403, 9.91, 19.854], [0.638, 3.209, 21.542], [2.385, 8.499, 23.486], [5.889, 6.058, 23.545], [7.641, 1.954, 23.12], [5.889, 4.62, 22.021], [6.097, 2.375, 16.566], [4.14, 8.459, 21.535], [4.942, 1.72, 18.236], [2.9, 6.227, 16.078], [5.954, 8.813, 16.068], [6.303, 7.266, 19.287], [5.478, 0.367, 16.057], [9.616, 4.46, 19.871], [7.641, 7.206, 23.117], [0.435, 9.508, 17.49], [9.385, 3.246, 23.496], [9.086, 3.458, 16.818], [0.535, 8.752, 19.326], [0.636, 7.207, 23.119], [2.386, 4.418, 19.778], [9.386, 6.054, 23.547], [9.389, 9.868, 22.02], [9.389, 0.803, 23.547], [0.637, 5.735, 21.731], [2.51, 5.228, 17.714], [5.668, 4.403, 19.925], [5.844, 9.699, 19.877], [5.818, 5.547, 18.288], [2.389, 3.249, 23.497], [0.638, 1.953, 23.124], [7.986, 1.738, 16.399], [0.152, 2.284, 15.854], [1.406, 4.63, 11.117], [0.773, 5.189, 13.921], [3.827, 4.705, 14.672], [3.39, 6.434, 12.913], [1.892, 2.046, 14.231], [9.493, 10.139, 15.09], [4.027, 0.449, 17.287], [5.483, 3.461, 15.122], [3.131, 5.08, 11.61], [0.587, 4.249, 17.789], [2.844, 1.928, 12.724], [2.22, 8.299, 16.242], [8.846, 8.902, 13.965], [-0.066, 3.251, 13.721], [7.573, 5.98, 15.05], [9.325, 4.009, 11.263], [9.297, 7.053, 13.858], [9.282, 7.5, 19.377]]}, "run_times": ["melt and quench of 2 cells with the learned potential PET-MAD, 64 runs (164 atoms): 1,965 to 5,488 s each on 4 vCPUs (AMD EPYC, Intel Xeon).", "r²SCAN relaxation, 127 runs (164 atoms): 103 to 983 s each on 16 vCPUs (AMD EPYC, Intel Xeon).", "HSE06 single point, 4 runs (164 atoms): 441 to 606 s each on 16 vCPUs (AMD EPYC)."]}